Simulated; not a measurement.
{"formula": "SrZnSb2", "space_group": "P4/nmm", "property": "electric field gradients and quadrupole couplings", "method": {"name": "r²SCAN+rVV10", "program": "dft", "known_error": "In our tests on 74 crystals, 83 quadrupole couplings of various elements lay typically 10% from the measured ones, and within 25% four times in five, though small ones can be far off."}, "notes": ["The gradients are for atoms at rest. Vzz is the tensor's principal value of largest size. A coupling is the size of eQVzz/h, for the isotope's tabulated quadrupole moment Q (Stone, IAEA, INDC(NDS)-0833, 2021). A site's number counts its element's sites in the structure's order.", "Spin–orbit coupling is left out, which can move the gradients at and beside Sb. In our tests it moved some heavy elements' by next to nothing, and Bi's in Bi₂Se₃ by over half.", "The remaining notes are on the crystal's structure and ground state.", "A measured crystal that otherwise matches it is reported with a distortion to a lower symmetry, which the calculated one lacks."], "caution": "Some of these results are doubtful; see the notes after them.", "structure": {"origin_choice": 2, "cell": {"a": 4.38, "c": 11.442}, "sites": [["Sr", "2c", 0.25, 0.25, 0.2688], ["Zn", "2a", 0.75, 0.25, 0], ["Sb", "2b", 0.75, 0.25, 0.5], ["Sb", "2c", 0.25, 0.25, 0.8553]], "relaxed_in": "r²SCAN+rVV10", "starting_structure": "a calculated one from the Alexandria database"}, "values": {"sites": {"Sr": {"Vzz_1e21_V_per_m2": 0.61, "asymmetry": 0.0, "isotope": "87Sr", "quadrupole_coupling_size_MHz": 4.52, "highest_NQR_line_MHz": 0.753}, "Zn": {"Vzz_1e21_V_per_m2": -1.35, "asymmetry": 0.0, "isotope": "67Zn", "quadrupole_coupling_size_MHz": 3.97, "highest_NQR_line_MHz": 1.19}, "Sb1": {"Vzz_1e21_V_per_m2": -46.2, "asymmetry": 0.0, "Vzz_axis": "along c", "isotope": "121Sb", "quadrupole_coupling_size_MHz": 607, "highest_NQR_line_MHz": 182}, "Sb2": {"Vzz_1e21_V_per_m2": 0.09, "asymmetry": 0.0, "Vzz_axis": "along c", "isotope": "121Sb", "quadrupole_coupling_size_MHz": 1.15, "highest_NQR_line_MHz": 0.345}}}, "ground_state": {"method": "r²SCAN+rVV10", "program": "dft", "energy_above_hull_meV_per_atom": 0, "magnetic_order": "none"}, "notes_on_the_results": {"notes": ["At Sb2, a coarser mesh of k-points changes the gradient by 35%.", "By Löwdin's projections, Sb1's p orbital along the axis of Vzz holds 1.48 electrons, and the two across it 0.97 each on average; Sb2's p orbital along the axis of Vzz holds 1.45 electrons, and the two across it 1.42 each on average. These counts move charge from anions to cations, so they compare only between sites with like neighbours, and to about 0.03 electron. In our tests such counts followed large changes of a gradient, but not always those of about 10%.", "At Sr and Zn, a coarser mesh of k-points may change the gradient by up to a quarter, or by 0.04 × 10²¹ V/m² where it is small."]}, "run_times": {"this_property": ["r²SCAN+rVV10 single point with electric field gradients, 2 runs (8 atoms): 9 s (864 k-points) and 11 s (1,690 k-points) on 16 vCPUs (AMD EPYC).", "r²SCAN+rVV10 single point (8 atoms, 384 k-points): 22 s on 4 vCPUs (AMD EPYC).", "Together these used 6.8 vCPU-minutes."]}}